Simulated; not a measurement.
{"formula": "LaRh3Pt2", "space_group": "P6/mmm", "property": "optical response and colour of a metal", "method": {"name": "r²SCAN", "program": "dft", "known_error": "In our tests on 21 metals, its reflectance near 633 nm missed the measured one by 4 percentage points in the median, but by 19 to 28 in copper, TiN and AuAl₂, and in an earlier test by 38 in VN."}, "notes": ["The spectrum is that of independent particles, without local fields or spin–orbit coupling. The free electrons' damping isn't calculated, but taken as 0.1 eV. The transitions between bands are smeared by 0.1 eV, and their lifetimes, which would smooth peaks and dips, are left out.", "A reflectance is a flat surface's at normal incidence, and the colour is that of its mirror reflection in daylight. They and ε are means over polarisations. The film is free-standing and has that mean ε, and the sunlight is AM1.5G. The sphere is far smaller than the wavelength, and a value for a range is a mean over photon energy.", "r²SCAN misplaces the f levels of La, so the transitions from or to them are unreliable.", "The lowest plasmon is taken as the first energy at which ε₁ rises through zero with an ε₂ under 2, or under 5 if that zero is sharp. The strongest peak of energy loss can lie far higher. Over 8 eV ε₁ often grazes zero, so the plasmon can be many eV wide, and another zero could have counted. Its energy hasn't been tested against measurement."], "values": {"unscreened_plasma_energy_of_free_electrons_eV": 4.98, "least_unscreened_plasma_energy_over_polarisations_eV": 4.67, "polarisation_of_plasmon_and_onset": "along c", "lowest_plasmon_eV": 8.94, "interband_onset_eV": null, "reflectance_percent": {"450 nm": 59, "550 nm": 62, "633 nm": 67, "650 nm": 67}, "permittivity_at_633_nm": {"ε1": -12, "ε2": 22}, "interband_ε2": {"0.5 eV": 110, "0.75 eV": 68, "1 eV": 51, "1.25 eV": 41, "1.5 eV": 34, "2 eV": 21, "3 eV": 15, "5 eV": 8.7}, "plasmonic_quality_−ε1/ε2_at_633_nm": 0.55, "colour_CIELAB": {"L*": 83, "a*": 2, "b*": 3, "C*": 4}, "sunlight_absorbed_by_an_opaque_piece_percent": 31, "daylight_through_a_10_nm_film_percent": 21, "width_of_hyperbolic_range_eV": 0.0, "absorption_of_a_small_sphere_in_water_um2_per_um3": {"400 to 700 nm": 13, "700 to 1350 nm": 3.5}, "mean_interband_ε2_from_800_to_2500_nm": 56}, "structure": {"cell": {"a": 5.343, "c": 4.337}, "sites": [["La", "1a", 0, 0, 0], ["Rh", "3g", 0.5, 0, 0.5], ["Pt", "2c", "1/3", "2/3", 0]], "relaxed_in": "r²SCAN", "starting_structure": "a calculated one from the Alexandria database"}, "ground_state": {"method": "r²SCAN", "program": "dft", "energy_above_hull_meV_per_atom": 33, "magnetic_order": "none"}, "notes_on_the_results": {"notes": ["The free electrons' plasma energy is 4.98 eV (4.7 across c and 5.5 along c). The plasmon is given for light polarised along c, where the crystal conducts best. That polarisation's ε₁ first rises through zero at 8.15 eV, but with an ε₂ of 2.1 that is too damped to count as a plasmon. With such a loss a zero counts only if its width is under a fifth of its energy, and this one's width is 2.11 eV. The lowest zero that is sharp, or has little loss, is the plasmon at 8.94 eV.", "For light polarised along c, the ε₂ of the transitions between bands is already over 1 at 0.3 eV, the lowest energy that is looked at, so no onset is given. A clear window, in which it stays under 1 just above the plasmon, is looked for only where the plasmon lies under 5 eV.", "At 633 nm, by axis, ε is −8.2 + 21i across c and −20 + 24i along c. Depending on the polarisation, it reflects 63% across c and 74% along c, a contrast of 11 points.", "The absorption of a small sphere of it in water has no strong, clear peak between 0.5 and 5 eV, but rises to 62 μm² per μm³ by 5 eV. The sphere's plasmon needs ε₁ near −3.5 and a small ε₂."]}, "run_times": {"this_property": ["r²SCAN single point with independent-particle optics (6 atoms, 640 k-points, 120 bands, k·p interpolation between the k-points): 81 s on 4 vCPUs (AMD EPYC)."]}}